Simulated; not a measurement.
{"compound": "Rh(C6H10O)(C5H5)", "formula": "C11H15ORh", "g_per_mol": 266.1, "ligands_with_charges_guessed_from_their_bond_lengths": {"C6H10O": "C=CCOCC=C, bound by 4 C in the start", "C5H5": "c1cc[cH-]c1, bound by 5 C in the start"}, "crystal": "This packing is hypothetical. The start is the measured structure of Co(C6H10O)(C5H5) (at 200 K, Hapke et al., 2010, doi:10.1021/om100692k; COD 4066895), with its Co replaced by Rh. A real crystal of the compound, if there is one, may pack or join in another way, which would probably make it less volatile. As it's used here, it's in P2_1/c and is made of molecules, with 4 C11H15ORh in a primitive cell.", "method": "Plane-wave PAW DFT in VASP 6.6.1, at 520 eV, without spin–orbit coupling. rev-vdW-DF2 relaxed the crystal, with its cell and in its starting symmetry unless a mode at Γ proved clearly unstable, and the free molecule. r²SCAN-D4, r²SCAN+rVV10 and, in all but the dearest crystals, PBE0-D4 are single points on those structures. The compound is taken to stay this crystal and to evaporate whole: melting, other crystal forms, the loss of a ligand and decomposition weren't calculated, so a value doesn't show that it can be sublimed. Each molecule is in a cube that keeps it over 9 Å from its images, with a dipole correction. The crystal's k-mesh is 2×2×2 for its energies, in a primitive cell of 7.5×11.4×11.5 Å, and repeats over at least 10.5 Å for its relaxation. PBE0's exact exchange is cut off at 7 Å in both phases. No larger or smaller molecule was tried in the vapour. Its vibrations weren't calculated, so it has no vapour pressure, and the crystal's stability is untested.", "known_errors": ["In a check against measurements, rev-vdW-DF2 met our marks for enthalpies and temperatures, but missed our mark for changes between like compounds. They're mostly halides, carbonyls, cyclopentadienyls and β-diketonates, with no amide or alkoxide. Some vibrations, single points and gases' shapes were redone after its first scores.", "On 69 measured crystals the enthalpy's mean error was 13% in rev-vdW-DF2, 13% in r²SCAN-D4, 19% in r²SCAN+rVV10 and 11% in PBE0-D4, with biases of +8%, +3%, +17% and +3%. Part of that is the measurements', as two of one compound differ by 13% on average, in the 39 that have several. In rev-vdW-DF2 the change between 92 like pairs was off by 14 kJ/mol (81% of its mean size), with the right sign in 40 of the 53 changes of 10 kJ/mol or more.", "On 29, the kelvins at which a measured pressure is reached were off by 8%, 12%, 8% and 12%, in that order of methods, and the pressures by a mean 1.0, 1.6, 1.0 and 1.7 powers of ten. For the 16 metal-organics, hypothetical packings included, log10 of the calculated pressure over the measured one averaged +1.2, +1.9, +0.1 and +2.4, and 9 M(acac)3's entropies of sublimation were 12 to 20% too high, which r²SCAN+rVV10's high enthalpies offset.", "Hypothetical packings were off by 24% in 25 enthalpies and 15% in 6 temperatures, in rev-vdW-DF2. The worst temperature, ZrBr4's, was off by -44%.", "A second DFT program, our DFT code, repeated 44 early crystals' static energies on the same structures. It differed by a mean 1.5% in r²SCAN+rVV10, but was always lower in rev-vdW-DF2: by 4 to 7% for compounds with carbon, and by up to 18% for halides.", "In small crystals, 680 eV (six tested) or finer grids (five) moved the static energies by 0.6% at most. Another 3 Å on the least vacuum and the mesh's least repeat (eleven) moved them by up to 0.3%, or 2% in SbI3. A larger cell for the vibrations moved six crystals' entropies by up to 1.6%, and their lowest optical modes by up to 7%, but in 39 whose first cell had forces of over 0.04 eV/Å it moved the entropy by up to 6%, and in 17 of those a low mode by 10 to 58%. ", "For a random 30 early molecules of over 35 atoms, a longer search of the gas's shapes, from another seed, gained at most 0.6 kJ/mol (0.3% of the static energy). "], "spin": {"net_unpaired_electrons": "0", "about": "No other spin of the crystal's own molecule was calculated."}, "sublimation": [{"change": "Rh(C6H10O)(C5H5), crystal → Rh(C6H10O)(C5H5), gas", "static_energy_kJ_per_mol": {"rev-vdW-DF2": 102.3, "r²SCAN-D4": 97.4, "r²SCAN+rVV10": 109.1, "PBE0-D4": 96.0, "range": "13.1 kJ/mol, 13% of their mean size"}, "enthalpy_at_298_K_kJ_per_mol_guessed_as_2RT_less": {"rev-vdW-DF2": 97.3, "r²SCAN-D4": 92.4, "r²SCAN+rVV10": 104.2, "PBE0-D4": 91.0, "range": "13.2 kJ/mol, 14% of their mean size"}}], "parts_of_the_first_static_energy_kJ_per_mol": {"parting_the_rigid_molecules_in_rev-vdW-DF2": 103.3, "their_relaxing_in_the_gas_in_rev-vdW-DF2": -1.1, "the_D4_term_of_r²SCAN-D4": 58.8, "the_D4_term_of_PBE0-D4": 97.4}, "in_rev-vdW-DF2": {"mean_bonds_Å": {"relaxed_crystal": {"Rh–C": 2.198}, "gas": {"Rh–C": 2.197}}, "crystal": {"density_g_per_cm3": 1.835, "short_contacts_between_molecules_Å": {"C···H": 2.56, "O···H": 2.46, "H···H": 2.21, "Rh···C": 4.01}, "space_group": "P2_1/c", "hall_symbol": "-P 2ybc", "cell_Å_and_degrees": [11.384, 7.544, 14.181, 90.0, 127.719, 90.0], "fractional_sites": "Rh 0.2271 0.4669 0.2339; O 0.2662 0.7143 0.4535; C 0.2565 0.5282 0.4687; C 0.3807 0.7520 0.4422; C 0.0502 0.4797 0.2454; C 0.2094 0.7451 0.2121; C 0.1805 0.4200 0.3565; C 0.3460 0.7033 0.3247; C 0.1567 0.3504 0.0600; C 0.3058 0.4166 0.1267; C 0.1573 0.2135 0.1298; C 0.3995 0.3125 0.2339; C 0.3077 0.1883 0.2360; H 0.1932 0.5189 0.5042; H 0.3692 0.4751 0.5380; H 0.4852 0.6863 0.5160; H 0.3980 0.8973 0.4564; H 0.9629 0.3866 0.1815; H 0.0115 0.6146 0.2403; H 0.1194 0.8055 0.2087; H 0.2092 0.7793 0.1368; H 0.1941 0.2770 0.3754; H 0.4468 0.7022 0.3306; H 0.0606 0.3983 0.9737; H 0.3414 0.5247 0.0983; H 0.0613 0.1372 0.1063; H 0.5187 0.3286 0.3019; H 0.3430 0.0910 0.3053"}, "gas": {"Rh(C6H10O)(C5H5)": {"search": "The learned potential OrbMol-v2 relaxed 16 shaken starts, with any groups turned, and no other isomer tried. DFT relaxed the shape that it has in the crystal's start, and the potential's lowest. The first ended lower, by 0.3 kJ/mol. One ring was then turned halfway to its next atom and it was relaxed again, which gained under 0.3 kJ/mol, if anything.", "ligand_atoms_at_bonding_distance": "Rh has 9 C", "dipole_D": 2.05, "structure_Å": "Rh -0.244 -0.188 0.159; O 2.854 0.883 -0.730; C 2.139 0.371 -1.854; C 2.125 1.906 -0.054; C 1.162 -1.605 -0.540; C 1.144 0.289 1.681; C 1.020 -0.577 -1.513; C 1.002 1.411 0.818; C -2.034 -1.234 1.036; C -2.089 0.158 1.358; C -2.075 -1.333 -0.390; C -2.251 0.906 0.139; C -2.243 -0.011 -0.938; H 2.898 -0.157 -2.461; H 1.751 1.215 -2.462; H 1.737 2.637 -0.795; H 2.874 2.428 0.570; H 0.666 -2.569 -0.686; H 2.082 -1.651 0.047; H 2.069 -0.291 1.642; H 0.640 0.277 2.651; H 0.364 -0.770 -2.373; H 0.336 2.225 1.139; H -1.963 -2.059 1.740; H -2.067 0.583 2.360; H -2.040 -2.255 -0.967; H -2.345 1.987 0.061; H -2.329 0.236 -1.993"}}}, "run_times": ["r²SCAN single point on a molecule, to choose its spin, in VASP (28 atoms): 61 s on 16 vCPUs (AMD EPYC).", "rev-vdW-DF2 relaxation of a crystal and its cell in VASP (112 atoms): 644 s on 16 vCPUs (Intel Xeon).", "single points on a crystal, up to r²SCAN+rVV10, in VASP (112 atoms): 321 s on 16 vCPUs (Intel Xeon).", "single points on a crystal, up to PBE0, in VASP (112 atoms): 2,804 s on 16 vCPUs (AMD EPYC).", "rev-vdW-DF2 single point on a molecule in its crystal's shape, in VASP (28 atoms): 71 s on 16 vCPUs (AMD EPYC).", "a search of a molecule's shapes, with the learned potential OrbMol-v2 (28 atoms): 55 s on 8 vCPUs (AMD EPYC).", "rev-vdW-DF2 relaxation of a molecule in VASP, 3 runs (28 atoms): 428 to 509 s each on 16 vCPUs (AMD EPYC).", "single points on a molecule, up to r²SCAN+rVV10, in VASP (28 atoms): 268 s on 16 vCPUs (AMD EPYC).", "single points on a molecule, up to PBE0, in VASP (28 atoms): 135 s on 16 vCPUs (AMD EPYC)."]}